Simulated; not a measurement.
{"material": "amorphous Ga₆₈In₂₅Zn₇ oxide", "family": "amorphous oxide semiconductors", "design": {"base": "Ga", "second": "Zn", "second_percent": 7, "third": "In", "third_percent": 25, "fourth": null, "fourth_percent": 0}, "nominal_atomic_percent": {"Ga": 27.59, "In": 10.14, "O": 59.43, "Zn": 2.84}, "method": "One cell of this glass, which learned potentials quenched from the melt and DFT then relaxed. One cell's values scatter about the glass's. Springs kept the hot anions from pairing. So fast a quench leaves more disorder than a real glass has, and the composition may really crystallise or unmix. VASP then calculated the cells in r²SCAN+rVV10 at one k-point, without spin. A cell counts as relaxed if no force is over 0.15 eV/Å. A learned potential proposes how the ions follow a strain or a field, and directions in which it slides are pinned. That can leave one cell's modulus a fifth too high. The moduli are Voigt's averages, an upper bound. Neighbours are counted within 1.32 times the cation's usual distance to its three nearest anions, and their means are over the cations. The mean bond length averages each kind of bond's median. The formation energy is from the elements' crystals and molecules, whose runs had their own cutoff and k-meshes, with no correction. The electrons' responses are plain r²SCAN's. ε∞ is from our DFT code, by perturbation theory on a 3×3×3 mesh, with the cells as VASP had relaxed them. The ions' part of κ is VASP's, with Born charges from a finite field at one k-point. The spectrum is VASP's, of independent electrons on a 3×3×3 mesh, with the empty bands raised by HSE06's shift. Tauc's line is fitted where α is 30,000 to 200,000 per cm, and no gap is given where it ends well below the cells' lowest transitions. The index is at 633 nm, from our DFT code's ε∞, with that spectrum's dispersion.", "check_against_measurements": {"summary": "Against measurements on dense films and bulk glasses of oxides and oxynitrides, this method's mean error, and its root-mean-square error in a change, were: density 1% low and 5% (45 cases); Young's modulus 18% low and 21% (29 cases); index 1% high and 3% (34 cases); dielectric constant κ 3% low and 37% (76 cases); Tauc gap 13% low and 23% (31 cases, and 1 with no value). Over amorphous materials of all sorts, they were 1% high and 2% for 50 bond lengths, and 1% high and 13% for 53 coordination numbers. No formation energy or thermal conductivity was compared. Those cases had ε∞ from VASP's finite field at one k-point, so the index and κ with our DFT code's ε∞ haven't been compared with measurements.", "properties": {"density": {"bar": "met", "least_change_taken_as_resolved": "12%"}, "Young's modulus": {"bar": "missed, with an error in a change of 21% (23% among films), against a bar of 11% and 64% for predicting no change", "least_change_taken_as_resolved": "26%"}, "refractive index": {"bar": "missed, with an error in a change of 4.1% among films, against a bar of 3.5% and 19% for predicting no change", "least_change_taken_as_resolved": "7%"}, "dielectric constant κ": {"bar": "missed, with an error in a change of 37% (45% among films), against a bar of 15% and 90% for predicting no change", "least_change_taken_as_resolved": "57%"}, "mean bond length": {"bar": "missed, with an error in a change of 2.7% among films, against a bar of 2% and 22% for predicting no change", "least_change_taken_as_resolved": "4%"}, "mean coordination number": {"bar": "missed, with an error in a change of 13% (15% among films), against a bar of 10% and 69% for predicting no change", "least_change_taken_as_resolved": "17%"}}}, "atoms_in_the_cell": {"Ga": 27, "In": 11, "O": 59, "Zn": 2}, "density_g_per_cm3": 5.758, "youngs_modulus_gpa": 113.795, "mean_coordination": 4.925, "mean_bond_length_angstrom": 1.982, "formation_energy_ev_per_atom": -1.937, "static_dielectric_constant": 13.207, "refractive_index": 1.99, "bulk_modulus_gpa": 103.066, "shear_modulus_gpa": 43.236, "electronic_dielectric_constant": 3.82, "hse06_gap_between_levels_at_gamma_ev": 3.146, "failures": [], "structure_from_the_learned_potential": {"cubic_cell_side_angstrom": 10.716, "positions_angstrom": {"Ga": [[6.871, 7.969, 4.752], [6.136, 9.329, 7.317], [0.429, 3.009, 8.185], [8.557, 1.662, 9.084], [1.807, 2.762, 3.852], [5.357, 6.105, 7.117], [8.716, 2.494, 6.408], [5.77, 2.477, 10.433], [7.335, 4.859, 4.794], [1.051, 5.498, 5.964], [2.387, 9.5, 0.538], [10.517, 0.533, 5.463], [2.894, 6.067, 3.86], [0.188, 7.029, 8.736], [7.529, 1.166, 3.751], [4.61, 3.702, 4.741], [2.904, 6.907, 9.505], [6.003, 5.345, 10.076], [8.129, 6.935, 2.273], [0.064, 5.042, 2.998], [6.995, 9.698, 2.175], [10.082, 9.661, 2.226], [2.961, 0.876, 5.824], [9.835, 2.201, 2.216], [3.395, 0.738, 8.696], [5.935, 10.469, 9.869], [6.821, 3.741, 2.207]], "In": [[0.424, 10.108, 8.426], [2.272, 9.206, 3.53], [10.138, 7.945, 5.319], [3.423, 3.866, 8.0], [4.95, 7.608, 1.388], [8.226, 8.008, 10.033], [9.228, 4.604, 10.68], [3.448, 4.351, 1.504], [1.098, 1.689, 0.204], [3.012, 8.57, 6.7], [4.262, 1.243, 2.388]], "O": [[3.848, 5.92, 8.345], [4.694, 4.498, 6.363], [7.531, 5.262, 2.984], [8.923, 1.422, 4.895], [9.232, 6.202, 9.391], [7.001, 9.45, 5.752], [3.423, 9.916, 5.115], [4.402, 5.778, 0.39], [1.845, 8.003, 8.311], [2.24, 6.985, 5.418], [8.047, 2.365, 2.384], [2.177, 4.382, 4.741], [6.907, 6.765, 0.506], [10.716, 3.258, 3.466], [6.392, 8.05, 2.923], [8.742, 8.531, 1.354], [5.998, 0.376, 3.13], [8.487, 4.292, 6.094], [4.486, 1.084, 10.318], [10.447, 3.206, 0.784], [4.955, 7.923, 6.947], [1.997, 10.711, 9.965], [0.224, 9.385, 3.928], [6.707, 5.888, 8.409], [4.881, 10.31, 8.293], [10.504, 1.988, 6.786], [9.77, 5.923, 1.66], [0.023, 0.668, 1.769], [1.398, 1.155, 4.744], [8.559, 7.574, 4.065], [6.518, 6.322, 5.539], [1.371, 4.443, 7.434], [3.66, 1.921, 7.206], [1.279, 6.15, 10.058], [5.918, 9.491, 0.723], [3.071, 10.369, 2.005], [3.462, 7.605, 2.949], [3.523, 8.23, 10.628], [7.192, 4.075, 0.297], [2.439, 2.558, 1.946], [7.639, 1.629, 7.541], [8.472, 10.438, 2.936], [2.219, 10.565, 7.368], [0.954, 8.724, 1.455], [7.159, 1.24, 10.265], [5.062, 3.778, 9.417], [10.163, 8.602, 9.415], [10.382, 6.598, 6.983], [10.329, 9.74, 6.485], [10.236, 1.022, 9.428], [7.151, 9.323, 8.89], [6.412, 3.272, 4.247], [9.391, 3.511, 8.802], [1.938, 2.635, 9.244], [3.701, 2.113, 4.337], [4.343, 4.956, 3.36], [10.645, 5.962, 4.534], [5.237, 2.945, 1.542], [1.752, 5.548, 2.282]], "Zn": [[8.535, 5.319, 7.751], [0.796, 6.866, 1.05]]}}, "structure_relaxed_by_dft": {"cubic_cell_side_angstrom": 10.677, "positions_angstrom": {"Ga": [[6.853, 7.973, 4.738], [6.128, 9.386, 7.25], [0.446, 2.935, 8.163], [8.516, 1.651, 9.07], [1.8, 2.74, 3.839], [5.377, 6.116, 7.067], [8.711, 2.445, 6.396], [5.752, 2.488, 10.391], [7.353, 4.822, 4.785], [1.043, 5.463, 5.953], [2.339, 9.453, 0.555], [10.477, 0.443, 5.388], [2.881, 6.049, 3.857], [0.195, 7.001, 8.729], [7.46, 1.174, 3.757], [4.607, 3.682, 4.701], [2.92, 6.85, 9.504], [5.987, 5.34, 10.022], [8.081, 6.914, 2.255], [0.034, 5.009, 2.978], [6.961, 9.667, 2.163], [10.019, 9.625, 2.223], [2.974, 0.874, 5.79], [9.79, 2.172, 2.244], [3.335, 0.786, 8.678], [5.881, 10.43, 9.835], [6.794, 3.722, 2.195]], "In": [[0.408, 10.079, 8.402], [2.252, 9.187, 3.559], [10.097, 7.897, 5.315], [3.434, 3.872, 7.926], [4.911, 7.581, 1.393], [8.173, 7.981, 9.978], [9.203, 4.572, 10.638], [3.415, 4.347, 1.475], [1.116, 1.694, 0.239], [3.022, 8.549, 6.722], [4.236, 1.232, 2.319]], "O": [[3.846, 5.938, 8.257], [4.722, 4.5, 6.314], [7.532, 5.228, 2.975], [8.898, 1.399, 4.866], [9.204, 6.182, 9.383], [7.004, 9.506, 5.677], [3.452, 9.865, 5.112], [4.335, 5.778, 0.334], [1.842, 7.972, 8.312], [2.211, 6.98, 5.417], [7.996, 2.329, 2.34], [2.195, 4.363, 4.743], [6.857, 6.735, 0.51], [10.657, 3.238, 3.503], [6.35, 8.011, 2.916], [8.678, 8.518, 1.331], [5.941, 0.369, 3.108], [8.509, 4.251, 6.079], [4.449, 1.093, 10.316], [10.429, 3.213, 0.825], [4.991, 7.936, 6.832], [1.963, 10.666, 9.94], [0.197, 9.409, 3.96], [6.715, 5.913, 8.378], [4.814, 10.269, 8.263], [10.491, 1.901, 6.768], [9.721, 5.91, 1.642], [0.031, 0.657, 1.77], [1.406, 1.118, 4.705], [8.542, 7.58, 4.026], [6.581, 6.31, 5.538], [1.37, 4.394, 7.418], [3.689, 1.931, 7.156], [1.285, 6.081, 10.036], [5.873, 9.445, 0.715], [3.018, 10.336, 2.015], [3.427, 7.589, 2.938], [3.506, 8.219, 10.597], [7.16, 4.052, 0.276], [2.413, 2.555, 1.928], [7.595, 1.584, 7.518], [8.432, 10.413, 2.936], [2.184, 10.554, 7.328], [0.919, 8.671, 1.497], [7.121, 1.223, 10.246], [5.042, 3.778, 9.35], [10.118, 8.58, 9.407], [10.325, 6.54, 6.982], [10.251, 9.656, 6.494], [10.209, 1.035, 9.423], [7.131, 9.322, 8.835], [6.418, 3.224, 4.235], [9.365, 3.482, 8.77], [1.997, 2.571, 9.204], [3.698, 2.098, 4.291], [4.348, 4.952, 3.32], [10.598, 5.94, 4.518], [5.193, 2.965, 1.528], [1.739, 5.514, 2.283]], "Zn": [[8.549, 5.332, 7.701], [0.778, 6.828, 1.055]]}}, "run_times": ["r²SCAN response to a field in our DFT code, 4 runs (99 to 101 atoms): 26 to 32 s each on one H100."]}